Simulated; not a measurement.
{"formula": "CeNiSn3", "space_group": "Cmmm", "property": "electric field gradients and quadrupole couplings", "method": {"name": "r²SCAN", "program": "our DFT code", "known_error": "In our tests on 74 crystals, none a known magnet or with a U, 83 quadrupole couplings lay typically 10% from the measured ones, but small ones can be far off, and in four salts with nearly degenerate d orbitals Fe's Mössbauer splittings were mostly 1.6 to 3 times too large."}, "notes": ["The gradients are for atoms at rest. Vzz is the tensor's principal value of largest size. A coupling is the size of eQVzz/h, for the isotope's tabulated quadrupole moment Q (Stone, IAEA, INDC(NDS)-0833, 2021). A site's number counts its element's sites in the structure's order.", "Spin–orbit coupling is left out, which can move the gradients at and beside Ce and Sn. In our tests it moved some heavy elements' by next to nothing, and Bi's in Bi₂Se₃ by over half.", "The gradient at Ni is less sure than the known error says. In our repeats of gradients over 0.3 × 10²¹ V/m² that passed our other checks, our DFT code's and VASP's sizes differed by over a quarter at 17 of 48 sites of Ni and 12 of 44 of Ir, against 4% of all others.", "The gradients are those of the magnetic state, whose order, uneven filling of the orbitals or slight distortion can give a site a gradient or an asymmetry that the structure's symmetry forbids. Where it makes a site's atoms differ, the largest is given. An NQR line leaves out the hyperfine field of that order, which would split it.", "The remaining notes are on the crystal's structure and ground state.", "r²SCAN leaves the 4f electron of trivalent Ce at the Fermi level, which can make an insulator a metal. A partly filled 4f shell has several states in r²SCAN, and a calculation can end in one that is up to 0.1 eV per atom above the lowest.", "r²SCAN can give a metal moments that are too large, or that the real one lacks, and can choose the wrong order."], "caution": "Some of these results are doubtful; see the notes after them.", "values": {"sites": {"Ce": {"Vzz_1e21_V_per_m2": null}, "Ni": {"Vzz_1e21_V_per_m2": -3.33, "asymmetry": 0.17, "Vzz_axis": "along b (towards a neighbouring Sn)", "isotope": "61Ni", "quadrupole_coupling_size_MHz": 13.0, "highest_NQR_line_MHz": 6.55}, "Sn1": {"Vzz_1e21_V_per_m2": 14.9, "asymmetry": 0.24}, "Sn2": {"Vzz_1e21_V_per_m2": 14.7, "asymmetry": 0.2}, "Sn3": {"Vzz_1e21_V_per_m2": 11.3, "asymmetry": 0.26}}}, "structure": {"cell": {"a": 4.506, "b": 23.83, "c": 4.478}, "sites": [["Ce", "4i", 0, 0.1682, 0], ["Ni", "4j", 0, 0.3895, 0.5], ["Sn", "4i", 0, 0.4401, 0], ["Sn", "4j", 0, 0.0601, 0.5], ["Sn", "4j", 0, 0.286, 0.5]], "relaxed_in": "r²SCAN", "starting_structure": "a calculated one from the Open Quantum Materials Database"}, "ground_state": {"method": "r²SCAN", "program": "our DFT code", "energy_above_hull_meV_per_atom": 0, "magnetic_order": "antiferromagnetic"}, "notes_on_the_results": {"notes": ["In 10²¹ V/m², Vzz comes out as −1.7 (asymmetry 0.61) at Ce. That isn't given as a value, since the f shell may be partly filled, and this calculation can't be relied on for which of its orbitals are filled.", "At Ni, a coarser mesh of k-points changes the gradient by 7%.", "By Löwdin's projections, Ni's d orbitals hold 8.96 electrons, and dxy + dx²−y² − (dxz + dyz)/2 − dz² is −0.10, with z along the axis of Vzz. These counts move charge from anions to cations, so they compare only between sites with like neighbours, and to about 0.03 electron. A positive imbalance makes Vzz more positive, but uneven p orbitals, which aren't counted, often outweigh it.", "At Sn1, Sn2 and Sn3, a coarser mesh of k-points may change the gradient by up to a quarter, or by 0.04 × 10²¹ V/m² where it is small."]}, "run_times": {"this_property": ["Our DFT code, r²SCAN single point with electric field gradients, 2 runs (20 atoms, spin-polarised): 3.3 min (392 k-points) and 35 min (192 k-points) on 16 vCPUs.", "Our DFT code, r²SCAN single point (20 atoms, 240 k-points, spin-polarised): 3.4 min on 16 vCPUs (AMD EPYC).", "Together these used 11 vCPU-hours."]}}